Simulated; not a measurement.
{"formula": "ZnGaAl5", "space_group": "P4/mmm", "property": "orbital make-up of the electronic states", "method": {"name": "r²SCAN, with Löwdin's projections of the states", "program": "our DFT code", "known_error": "In our tests on 61 crystals, our DFT code and VASP agreed within 0.05 eV on a centre and 1 point on a share nine times in ten, but another choice of orbitals often changes a share by 10 to 60% of itself, and typically moves a centre by 0.1 eV, or by 0.3 for an early metal's d and 0.7 for a metal's p."}, "notes": ["Our DFT code projects the states on free atoms' orbitals, made orthogonal by Löwdin's method, and our own script averages over energy, so counts and shares are approximate.", "A shell's centre is the mean energy of the middle 80% of its filled states, over all its element's atoms, and its marks are the means around their 10% and 90% points. Its count includes its share of the bonds, so a formally empty shell has one too.", "In our tests against measurement (in arXiv:1505.05245 and arXiv:2007.11150), r²SCAN put the d states of Zn and Cd 1.6 to 3.2 eV too high.", "Energies are from the Fermi level, and states are counted down to −17 eV. A shell may have gaps between its marks, so its centre is a mean and needn't be a level. Weight in a distant band can pull a mark far out, and the centre too.", "Densities of states are of both spins, and are converged to about 5%, except beside narrow peaks and in dips. Those at the Fermi level are averaged over about 0.1 eV, so beside a steep edge they take in its tail.", "The rest of the states lies in shells that aren't named, such as most elements' outer s, or in no orbital, as between the atoms. Most metals' empty p shells aren't projected on, so their neighbours' counts and shares take in part of that weight."], "values": {"filled_shells": {"Zn 3d": {"electrons_per_atom": 9.9, "centre_eV": -8.03, "lower_mark_eV": -8.2, "upper_mark_eV": -7.8}, "Ga 4s": {"electrons_per_atom": 1.2, "centre_eV": -5.76, "lower_mark_eV": -10.5, "upper_mark_eV": -1.0}, "Ga 4p": {"electrons_per_atom": 2.1, "centre_eV": -4.42, "lower_mark_eV": -9.0, "upper_mark_eV": -0.8}, "Al 3p": {"electrons_per_atom": 2.1, "centre_eV": -4.21, "lower_mark_eV": -8.9, "upper_mark_eV": -0.8}}, "states_at_the_fermi_level_per_eV_per_atom": 0.37, "mean_states_per_eV_per_atom_in_ranges_from_the_fermi_level": {"−1.5 to 0 eV": 0.36, "−0.3 to 0 eV": 0.38, "0 to 0.3 eV": 0.38, "0 to 1.5 eV": 0.36}, "shares_at_the_fermi_level_percent": {"Al 3p": 55, "Ga 4p": 10, "Ga 4s": 4, "Zn 3d": 1, "the rest": 30}, "states_at_the_fermi_level_per_eV_per_atom_of_its_element": {"Zn 3d": 0.015, "Ga 4s": 0.11, "Ga 4p": 0.27, "Al 3p": 0.28}}, "structure": {"cell": {"a": 3.954, "c": 7.624}, "sites": [["Zn", "1a", 0, 0, 0], ["Ga", "1b", 0, 0, 0.5], ["Al", "1d", 0.5, 0.5, 0.5], ["Al", "4i", 0, 0.5, 0.2249]], "relaxed_in": "r²SCAN", "starting_structure": "a calculated one from the Alexandria database"}, "ground_state": {"method": "r²SCAN", "program": "our DFT code", "energy_above_hull_meV_per_atom": 100, "magnetic_order": "none"}, "notes_on_the_results": {"notes": ["Within 1.5 eV of the Fermi level the density of states, per eV and atom and averaged over about 0.1 eV, is highest (0.43) at the upper end of that range. Within 1.5 eV of the Fermi level it is lowest (0.32) at −0.70 eV."]}, "run_times": {"this_property": ["Our DFT code, r²SCAN single point with density of states (7 atoms, 405 k-points, 2,601-point k-mesh for the density of states): 23 s on 4 vCPUs (AMD EPYC)."]}}